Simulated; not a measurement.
{"formula": "La4Ag2N", "space_group": "C2/m", "property": "Bader charges", "method": {"name": "r²SCAN, with Bader's analysis of the density", "program": "our DFT code", "known_error": "In our tests on over 100 crystals, our DFT code's and VASP's mean charges of an element differed by 0.01 e in the median, and by about 0.3 e at most, in perchlorates, where our DFT code's match a calculation with all the electrons."}, "notes": ["Sites are numbered by element in the order of the structure's list, and are given only where an element's atoms differ by 0.05 e or more.", "A Bader charge is not an oxidation state: in a salt it's usually smaller, and in an alloy it also counts how the atoms share the space.", "Our own script averages the atoms' charges, and gives any maximum of the density on a bond between two like atoms of a non-metal or metalloid to those atoms.", "Electrons between the atoms, as in an electride, count as an atom's unless the density has a maximum there."], "caution": "The crystal's structure or ground state is in some doubt; see the notes after the results.", "structure": {"cell": {"a": 13.617, "b": 3.938, "c": 8.652, "beta": 125.29}, "sites": [["La", "4i", 0.0853, 0, 0.3485], ["La", "4i", 0.3548, 0, 0.9388], ["Ag", "4i", 0.375, 0, 0.33], ["N", "2a", 0, 0, 0]], "relaxed_in": "r²SCAN", "starting_structure": "a calculated one from the Alexandria database"}, "values": {"mean_charges_e": {"La": 1.12, "Ag": -1.33, "N": -1.83}, "charges_of_unlike_sites_e": {"La1": 1.09, "La2": 1.16}, "mean_basin_volumes_Å3": {"La": 27.2, "Ag": 32.6, "N": 15.5}}, "ground_state": {"method": "r²SCAN", "program": "our DFT code", "energy_above_hull_meV_per_atom": 13, "magnetic_order": "ferromagnetic", "kind_of_order_is_decided_in_this_method": false}, "notes_on_the_results": {"notes": ["The remaining notes are on the crystal's structure and ground state.", "The magnetic order is undecided, since a rougher run with opposed spins, which are slight within the atomic spheres, ended near or below parallel spins and wasn't followed up. DFT often gives a metal weak moments that the real one lacks, so this one's may not be real."]}, "run_times": {"this_property": ["Our DFT code, r²SCAN single point with Bader charges, 2 runs (7 atoms, 540 k-points, spin-polarised): 54 s to 1.9 min each on 16 vCPUs (AMD EPYC)."]}}